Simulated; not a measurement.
{"formula": "CeNdO2Cl2", "space_group": "P4mm", "property": "relaxed structure and formation energy", "method": {"name": "r²SCAN+U (U = 1 eV on Ce)", "program": "our DFT code", "known_error": "On oxides and halides of Ce and uranium in our tests, it missed measured formation enthalpies by 0.04 eV per atom on average."}, "notes": ["A learned potential took the relaxation's first steps, and DFT finished it. No distortion of lower symmetry was looked for, except any that an order of spins or orbitals brings, so the crystal may be unstable against one.", "The hull is built from a list of measured and predicted phases of these elements, in the same method. Most of those were relaxed by a learned potential and then loosely by DFT, which in a few left the potential's cell as it was.", "The energies of the metals with a U, and of O₂, F₂ and Cl₂, each have a shift that is fitted to measured formation enthalpies.", "A label such as Cl1 counts that element's sites, in the structure's order.", "Our list of phases has no other structure of this formula, so none was compared.", "Nd is calculated as trivalent, with its 4f electrons held in the core, so their moment and levels are left out. Its PAW file is pslibrary's, regenerated with an added f projector that was set by agreement with VASP.", "Holding 4f in the core leaves false steps in formation energy from one lanthanide to the next. In our tests against measurement, and relative to La₂O₃, the sesquioxides in plain r²SCAN are bound too weakly by 0.4 eV for each Pr, 0.25 for Nd and 0.1 for Sm, and too strongly by up to 0.1 for Tb to Er and 0.2 for Tm. Gd's and Lu's, with 4f in the valence, are 0.15 and 0.2 too weak on that scale. The steps are smaller in alloys. The energy above the hull mostly cancels these steps. A frozen 4f shell overstates the lanthanides' contraction. In our r²SCAN tests against measured cells, insulators' volumes were typically 2% too large with Pr or Nd and 1 to 2% too small with Dy to Tm, against 0.5% too large with Y, La or Lu.", "In our tests on UO₂, CeO₂ and CeF₃, the gap in r²SCAN+U was about 1 to 3 eV too narrow (against the measured gaps in Chen and Kaltsoyannis, J. Phys. Chem. C 126, 11426, 2022; Lukens et al., Chemical Science, 2023; and Itoh et al., Journal of Luminescence, 2009).", "r²SCAN+U can choose the wrong magnetic order, or give one to a crystal that really has none."], "caution": "Some of these results are doubtful; see the notes after them.", "structure": {"cell": {"a": 4.066, "c": 6.847}, "sites": [["Ce", "1a", 0, 0, 0], ["Nd", "1b", 0.5, 0.5, 0.3476], ["O", "2c", 0.5, 0, 0.1733], ["Cl", "1a", 0, 0, 0.5387], ["Cl", "1b", 0.5, 0.5, 0.7987]], "relaxed_in": "r²SCAN+U (U = 1 eV on Ce)", "before_relaxation": {"source": "a calculated one from the Open Quantum Materials Database", "space_group": "P4mm", "cell": {"a": 4.086, "c": 6.833}, "sites": [["Ce", "1a", 0, 0, 0], ["Nd", "1b", 0.5, 0.5, 0.3511], ["O", "2c", 0.5, 0, 0.1811], ["Cl", "1a", 0, 0, 0.549], ["Cl", "1b", 0.5, 0.5, 0.805]]}}, "values": {"formation_energy_eV_per_atom": -3.473, "energy_above_hull_meV_per_atom": 0, "band_gap_eV": 1.46, "gap_is_direct": false, "least_direct_gap_eV": 1.47, "density_g_per_cm3": 5.68, "volume_Å3_per_atom": 18.86, "magnetic_order_without_the_4f_moments_of_Nd": "ferromagnetic", "kind_of_order_is_decided_in_this_method": false, "net_moment_without_the_4f_moments_of_Nd_μB_per_formula_unit": 1.0, "dimensions_of_bonding": 3, "is_polar": true, "nearest_neighbours_Å": {"Ce–O": 2.35, "Nd–O": 2.36, "Nd–Cl": 3.09, "Ce–Cl": 3.16}, "neighbours": {"Ce": "4 O at 2.35 Å and 5 Cl (1 at 3.16 and 4 at 3.19 Å) [1 more Cl at 3.69 Å]", "Nd": "4 O at 2.36 Å and 5 Cl (1 at 3.09 and 4 at 3.16 Å) [1 more Cl at 3.76 Å]", "O": "2 Ce at 2.35 Å and 2 Nd at 2.36 Å", "Cl1": "1 Ce at 3.16 Å and 4 Nd at 3.16 Å", "Cl2": "1 Nd at 3.09 Å and 4 Ce at 3.19 Å"}, "shortest_distances_of_other_pairs_Å": {"Ce–Nd": 3.73}, "lowest_mixture_of_other_formulas": [{"formula": "CeOCl", "space_group": "P4/nmm", "share_of_atoms": 0.5, "formation_energy_eV_per_atom": -3.513, "structure_is_from": "the Materials Project"}, {"formula": "NdOCl", "space_group": "P4/nmm", "share_of_atoms": 0.5, "formation_energy_eV_per_atom": -3.432, "structure_is_from": "the Materials Project"}], "energy_above_that_mixture_meV_per_atom": 0}, "notes_on_the_results": {"notes": ["Through its 4 O and 5 Cl, Ce shares faces with 4 Ce, edges with 8 Nd, and corners with 4 Ce. Through its 4 O and 5 Cl, Nd shares faces with 4 Nd, edges with 8 Ce, and corners with 4 Nd.", "The formation energy is relative to Ce's fitted energy, double hcp Nd, O₂'s fitted energy and Cl₂'s fitted energy.", "The magnetic order is undecided, since the lowest states are too close to rank with confidence.", "The gap depends on the order: in r²SCAN+U and on the same k-points, another state, with opposed spins and no net moment, has a gap that is 0.18 eV wider.", "Occupations of the f shells' natural orbitals, out of 1 for each spin, with U = 1 eV on Ce: Ce, majority 0.99, 0.03, 0.02 × 3, 0.01 × 2 and minority 0.03, 0.02 × 3, 0.01 × 3.", "The electrons with a U may settle in several states, and this is the lowest that a search found in this cell. The orbitals with a U have less symmetry than the starting structure, and the atoms were free to follow. The moment on Ce is the spin alone, without the orbital moment, which opposes the spin and is usually larger.", "The band gap is indirect, from Z to Γ. Both edges of the gap belong to the majority spin. The least direct gap within one spin lies at Γ."]}, "run_times": {"relaxation_and_ground_state": ["The learned potential PET-OMat, first guess at the structure, which DFT may not use (6 atoms): 6 s on 4 vCPUs (AMD EPYC).", "Our DFT code, r²SCAN+U single point, 16 runs: from 16 s (6 atoms, 75 k-points, light settings) to 2.3 min (12 atoms, 168 k-points, spin-polarised) on 4 vCPUs (Intel Xeon), summing to 10 min.", "Our DFT code, r²SCAN+U search for the lowest filling of the orbitals, 2 runs (6 atoms, spin-polarised, light settings): 17 s (24 k-points) and 91 s (32 k-points) on 4 vCPUs (Intel Xeon).", "Our DFT code, r²SCAN+U relaxation, 2 runs (6 atoms, spin-polarised): 87 s (96 k-points, 6 steps) and 1.8 min (72 k-points, 4 steps) on 4 vCPUs (Intel Xeon).", "Our DFT code, r²SCAN+U relaxation (6 atoms, 336 k-points, spin-polarised, 2 steps): 28 s on 16 vCPUs (AMD EPYC).", "Our DFT code, r²SCAN+U single point with band energies (6 atoms, 336 k-points, bands at 116 k-points, spin-polarised): 29 s on 16 vCPUs (Intel Xeon).", "Our DFT code, r²SCAN+U single point with band energies (6 atoms, 336 k-points, bands at 17 k-points, spin-polarised): 2.2 min on 4 vCPUs (Intel Xeon).", "Together these used 86 vCPU-minutes."]}}